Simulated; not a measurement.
{"formula": "Ga4AsP3", "space_group": "P-43m", "property": "elastic stiffness", "method": {"name": "r²SCAN, from the stresses under strains of about 1% with the atoms relaxed, at 0 K", "program": "dft", "known_error": "In our tests of r²SCAN on semiconductors and insulators without moments, the bulk modulus was typically 6% from the measured one (167 crystals), and the shear modulus 4%, mostly too high (57)."}, "notes": ["The constants are the independent ones, in Voigt's notation.", "The first three moduli are a polycrystal's, as Hill's means of Reuss's and Voigt's bounds, and they give the sound speeds and the Debye temperature. The hydrostatic bulk modulus is a single crystal's, in the limit of zero pressure. The minimum conductivity is Cahill's estimate of what vibrations alone would carry in the same solid fully disordered, at high temperature, and isn't the crystal's.", "An elastically stable crystal can still have unstable vibrations.", "The remaining notes are on the crystal's structure and ground state.", "The gap in r²SCAN is typically 20 to 30% too narrow, by our tests."], "values": {"bulk_modulus_GPa": 83.6, "shear_modulus_GPa": 55.2, "young_modulus_GPa": 136, "poisson_ratio": 0.23, "elastically_stable": true, "elastic_constants_GPa": {"C11": 136, "C12": 57.6, "C44": 69.7}, "density_g_per_cm3": 4.45, "hydrostatic_bulk_modulus_GPa": 83.6, "bulk_modulus_bounds_GPa": [83.6, 83.6], "shear_modulus_bounds_GPa": [53.0, 57.4], "universal_anisotropy_index": 0.42, "bulk_over_shear_modulus": 1.51, "young_moduli_along_x_y_z_GPa": [101, 101, 101], "linear_compressibilities_along_x_y_z_per_TPa": [3.99, 3.99, 3.99], "longitudinal_sound_speed_km_per_s": 5.94, "transverse_sound_speed_km_per_s": 3.52, "mean_sound_speed_km_per_s": 3.9, "debye_temperature_K": 422, "minimum_lattice_thermal_conductivity_W_per_m_K": 0.95}, "structure": {"cell": {"a": 5.505}, "sites": [["Ga", "4e", 0.2542, 0.2542, 0.2542], ["As", "1a", 0, 0, 0], ["P", "3c", 0, 0.5, 0.5]], "relaxed_in": "r²SCAN", "starting_structure": "an ordered model of a disordered alloy, made by putting other elements into a structure from the Materials Project or the Crystallography Open Database and relaxing it with the learned potential PET-OMat"}, "ground_state": {"method": "r²SCAN", "program": "dft", "energy_above_hull_meV_per_atom": 6, "magnetic_order": "none"}, "run_times": {"this_property": ["r²SCAN relaxation in a fixed cell for the elastic constants, 2 runs (8 atoms, 108 k-points, 4 steps): 20 to 24 s each on 4 vCPUs (AMD EPYC)."]}}